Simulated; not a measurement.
{"formula": "Zr2RuAu", "space_group": "P4/mmm", "property": "Bader charges", "method": {"name": "r²SCAN, with Bader's analysis of the density", "program": "our DFT code", "known_error": "In our tests on over 100 crystals, our DFT code's and VASP's mean charges of an element differed by 0.01 e in the median, and by about 0.3 e at most, in perchlorates, where our DFT code's match a calculation with all the electrons."}, "notes": ["A Bader charge is not an oxidation state: in a salt it's usually smaller, and in an alloy it also counts how the atoms share the space.", "Our own script averages the atoms' charges, and gives any maximum of the density on a bond between two like atoms of a non-metal or metalloid to those atoms.", "Electrons between the atoms, as in an electride, count as an atom's unless the density has a maximum there.", "The values leave out spin–orbit coupling."], "values": {"mean_charges_e": {"Zr": 1.53, "Ru": -1.65, "Au": -1.42}, "mean_basin_volumes_Å3": {"Zr": 14.0, "Ru": 22.1, "Au": 24.5}}, "structure": {"cell": {"a": 3.226, "c": 7.171}, "sites": [["Zr", "2g", 0, 0, 0.2304], ["Ru", "1c", 0.5, 0.5, 0], ["Au", "1d", 0.5, 0.5, 0.5]], "relaxed_in": "r²SCAN", "starting_structure": "a calculated one from the Alexandria database"}, "ground_state": {"method": "r²SCAN", "program": "our DFT code", "energy_above_hull_meV_per_atom": 79, "magnetic_order": "none"}, "run_times": {"this_property": ["Our DFT code, r²SCAN single point with Bader charges (4 atoms, 2,700 k-points): 20 s on 4 vCPUs (AMD EPYC)."]}}